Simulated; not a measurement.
{"formula": "HgVSbCl6", "space_group": "P312", "property": "refractive index and optical absorption", "method": {"name": "r²SCAN+U+rVV10 by independent particles, moved to HSE06's gap, without excitons, local fields, phonons or spin–orbit coupling", "program": "dft", "known_error": "We have no test on magnets, and in our tests on 54 other crystals with direct gaps over 1.2 eV, it missed the refractive index measured below the gap by 3% on average."}, "notes": ["HSE06 can hold up moments and open a false gap in a compound that is really a metal, as many with one d electron or a mixed valence are.", "The onsets share the error of HSE06's gap. In our tests on 44 magnetic insulators of 3d metals, HSE06 missed the measured gap, mostly an edge of absorption, by 0.7 eV on average, and was usually too wide.", "The remaining notes are on the crystal's structure and ground state.", "In our tests on five chlorides and bromides, the gap in r²SCAN with a U was up to 1.5 eV too narrow.", "r²SCAN+U+rVV10 can choose the wrong magnetic order, or give one to a crystal that really has none."], "caution": "Some of these results are doubtful; see the notes after them.", "structure": {"cell": {"a": 6.466, "c": 8.277}, "sites": [["Hg", "1a", 0, 0, 0], ["V", "1d", "1/3", "2/3", 0.5], ["Sb", "1f", "2/3", "1/3", 0.5], ["Cl", "6l", 0.0295, 0.3678, 0.6696]], "relaxed_in": "r²SCAN+U+rVV10 (U = 1 eV on V)", "starting_structure": "a calculated one from the Alexandria database"}, "values": {"refractive_index_at_long_wavelengths": 2.05, "electronic_permittivity": 4.21, "refractive_index_at_589_nm": 1.82, "refractive_index_at_589_nm_by_polarisation": {"across c": 1.83, "along c": 1.82}, "birefringence_at_long_wavelengths": 0.099, "birefringence_at_589_nm": 0.013, "abbe_number": null, "onset_of_direct_absorption_at_1_per_μm_eV": 1.47, "onset_above_band_gap_eV": 0.04, "onset_of_direct_absorption_at_10_per_μm_eV": 1.69, "direct_absorption_at_589_nm_per_μm": 0.73, "efficiency_of_an_ideal_solar_cell_0.5_μm_thick_by_direct_absorption_percent": 25.5}, "ground_state": {"method": "r²SCAN+U+rVV10", "program": "dft", "energy_above_hull_meV_per_atom": 150, "magnetic_order": "ferromagnetic", "kind_of_order_is_decided_in_this_method": false}, "notes_on_the_results": {"notes": ["Those differ slightly, which adds to the error of any difference between the runs, and can by itself fail a check.", "Every transition is moved up by 0.81 eV, which makes the least direct gap 1.47 eV, as in HSE06. The band gap in HSE06 is 1.43 eV, and without phonons nothing is absorbed between the two.", "The transition across r²SCAN+U+rVV10's least direct gap, at M, is weak: its Kane energy 2|p|²/m is 0.15 eV, as a mean over polarisations (0.22 across c and 0.00 along c). No transition at that point up to 3.0 eV higher has a mean Kane energy of 1 eV.", "The polarisations' onsets lie close together: their spread, from where one reaches 1 per μm to where all do, is 0.08 eV.", "Up to 8 eV, the mean ε₂, smoothed by 0.1 eV, has 7 peaks, of which the lowest in energy and the most prominent are 2.6 at 1.7 eV, 4.3 at 4.8 eV, 3.1 at 5.4 eV and 6.4 at 7.4 eV.", "Light of 589 nm lies above the direct gap, so the index there is the real part of a complex one, which we haven't tested and which can change fast with the wavelength. The mean index rises by 0.4659 from 656 to 486 nm, for an Abbe number of 1.8, which doesn't count, since the crystal absorbs at or near those wavelengths.", "Sunlight (AM1.5G) offers 31.5 mA/cm² above the band gap of 1.43 eV, of which a film 500 nm thick on a mirror, with no reflection at its front, absorbs 24.5. With only the radiative loss of a perfect absorber with that gap, a film's efficiency would be 25.5%. That is as uncertain as the absorption near the edge.", "The shift exceeds the gap that it corrects, so the strength of the absorption near the edge is uncertain. Where that absorption is strong, the index is uncertain too, even at long wavelengths. In a magnet one shift for all transitions is crude, and those within an ion's own shell, which colour many such crystals, are missing. If p, d or f levels of Hg and Sb form a band edge, spin–orbit coupling mixes them, which can brighten a weak or forbidden transition, though not one that parity forbids.", "The remaining notes are on the crystal's structure and ground state.", "The crystal's strongest bonds, judged by their lengths, formed layers before its relaxation, and now form a three-dimensional network.", "The magnetic order is undecided, since the lowest states are too close to rank with confidence."]}, "run_times": {"this_property": ["HSE06 single point with band energies (9 atoms, 24 k-points, bands at 2 k-points, spin-polarised): 3.4 min on 16 vCPUs (Intel Xeon).", "PBEsol+U single point, 4 runs (9 atoms, 12 k-points, spin-polarised): 6 to 13 s each on 4 vCPUs (Intel Xeon), summing to 41 s.", "PBEsol+U search for the lowest filling of the orbitals (9 atoms, 12 k-points, spin-polarised, light settings): 2.4 min on 4 vCPUs (Intel Xeon).", "HSE06 single point with band energies (9 atoms, 24 k-points, bands at 2 k-points, spin-polarised): 71 s on 16 vCPUs (Intel Xeon).", "r²SCAN+U+rVV10 single point with independent-particle optics (9 atoms, 150 k-points, 75-point k-mesh for the optics, 103 bands, k·p interpolation between the k-points, spin-polarised): 94 s on 4 vCPUs (Intel Xeon).", "r²SCAN+U+rVV10 single point with independent-particle optics (9 atoms, 150 k-points, 1 k-point for the optics, 21 empty bands, spin-polarised): 58 s on 16 vCPUs (Intel Xeon).", "Together these used 1.8 vCPU-hours."]}}